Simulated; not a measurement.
{"formula": "Na2Te2O5", "space_group": "C2/c", "property": "point defect", "of": {"defect": "N on O's site", "site": ["O", "8f", 0.1459, 0.4958, 0.248]}, "method": {"name": "r²SCAN supercell at one k-point, searched from several starting structures in PBEsol, relaxed in VASP, given its energies by single points in our DFT code, corrected for its size, and set against HSE06's band edges", "program": "VASP 6.6.1 for the supercells' structures, with our DFT code for their energies, our DFT code for the band edges and the permittivity, and pydefect 0.10.1 for the correction", "known_error": "Twenty-four acceptors' levels were 0.26 eV from measured ones on average, and mostly too deep; formation energies were 0.5 eV off for Schottky and Frenkel pairs, nearly all in halides, and a like calculation of neutral oxygen vacancies was 0.8 eV off. All those tests but the oxygen vacancies' had VASP's energies for the supercells, and not our DFT code's. The cells weren't relaxed again in our DFT code, which would usually change the energies only slightly. A capture's relaxation and emission peak are more sensitive to that."}, "notes": ["N₂ and O₂ are taken as no richer than at 1000 K and 1 bar, and all else is at 0 K.", "No charge more positive than +3 was calculated, though it may reach one, so a level may be missing, and the formation energy too high. Each charge's spin was chosen at a k-point that splits degenerate levels, and in PBEsol unless another came close there, so a higher one may be the true one. Only the nearest neighbours are listed, so longer bonds may be left out. HSE06 often makes so wide a gap too narrow, by a few tenths of an eV or, in the widest, by over 2 eV, so levels may lie further from one edge or both than is given, and one just inside the true gap may be missed. The edges' error also passes into the formation energies of charged states, and of those with a shallow or localised carrier.", "The remaining notes are on the crystal's structure and ground state.", "The gap in r²SCAN is typically 20 to 30% too narrow, by our tests."], "values": {"host_band_gap_eV": 4.09, "stable_charges": null, "transition_levels": [{"charges": "+3/-1", "above_valence_band_eV": null, "below_conduction_band_eV": null}], "formation_energy_with_fermi_level_at_valence_band_top_eV": {"+3": null, "+2": null, "+1": null, "0": 4.13, "-1": 5.08}, "formation_energy_with_fermi_level_in_mid_gap_eV": 3.03, "growth_for_these_energies": {"favours_the_defect": "most", "chemical_potentials_from_elements_at_0_K_eV": {"N": -1.03, "O": -1.64}, "in_equilibrium_with": ["N₂ gas at 1000 K and 1 bar", "elemental Te", "solid Na₂TeO₃ from the Materials Project"]}, "unpaired_electrons": {"+3": null, "-1": 0}, "capture_of_a_carrier": {"charge_before": 0, "captures": "electron", "zero_phonon_line_eV": 3.14, "relaxation_energy_eV": 1.08, "mean_phonon_energy_meV": 48, "huang_rhys_factor": null, "classical_barrier_to_nonradiative_capture_eV": null, "emission_peak_if_radiative_eV": 2.06, "emission_width_at_300_K_eV": 0.63}}, "structure": {"cell": {"a": 23.513, "b": 4.894, "c": 9.741, "beta": 102.63}, "sites": [["Na", "8f", 0.0511, 0.0174, 0.4111], ["Na", "8f", 0.1709, 0.0068, 0.706], ["Te", "8f", 0.06, 0.4954, 0.1779], ["Te", "8f", 0.1896, 0.4114, 0.4537], ["O", "8f", 0.046, 0.47, 0.861], ["O", "8f", 0.0523, 0.1194, 0.1549], ["O", "8f", 0.1459, 0.4958, 0.248], ["O", "8f", 0.1475, 0.0989, 0.4621], ["O", "8f", 0.2469, 0.252, 0.3654]], "relaxed_in": "r²SCAN", "starting_structure": "a measured one from the Crystallography Open Database"}, "ground_state": {"method": "r²SCAN", "program": "our DFT code", "energy_above_hull_meV_per_atom": 0, "magnetic_order": "none"}, "notes_on_the_results": {"notes": ["Charges from +3 to −1 were calculated, in a supercell of 72 atoms whose images lie 9.8 Å apart. There, at one mean-value k-point, away from Γ, VASP relaxed 19 defect structures with PBEsol, and then, with r²SCAN, the best at each charge that the defect held. A relaxation stops, often at its first step in the second functional, once it is predicted to gain under 4 meV more in the first or 8 meV in the second, and that gain is counted. One that runs out of steps may have up to 50 meV left. The size correction (after Kumagai and Oba) uses a static permittivity of 6 to 40 by axis. Of three sites it is on the one that is lowest at a charge of −1, by 0.18 and 0.24 eV in PBEsol. Its other charges were started only there, and on another site its levels may differ. Of the five sites that O has, only three were calculated.", "Aligned by the mean electrostatic potential, HSE06's valence-band top lies 0.48 eV below r²SCAN's, and its conduction-band bottom 0.26 eV above r²SCAN's, whose gap is 3.35 eV with the supercell's settings. These values leave out spin–orbit coupling, which narrows the ground state's gap by 0.04 eV. Unless it is said below, a deep level stays put while those edges move, so its depth changes by that edge's shift.", "The formation energies and levels are from single points in our DFT code with r²SCAN, at the same k-point, on the structures that VASP relaxed: the perfect cell's and the defect's at charges of +3, +2, +1, 0 and −1. The elements' energies are our DFT code's too, as the chemical potentials are. The structures, the spins, the orbitals that decide which states count and the relaxation that follows a capture are VASP's. So are r²SCAN's own gap and band edges above, and the energy by which the perfect crystal traps a carrier, which therefore compares only roughly with the energies here.", "At a charge of −1, it has 2 Te at 1.95 to 2.00 Å and 2 Na at 2.52 to 2.61 Å, where O had 2 Te at 1.99 to 2.08 Å and 2 Na at 2.57 Å. At a charge of +3, with two unpaired electrons and 87% of the atoms' spin on one N and one O, it has 1 O at 1.25 Å and 2 Na at 2.60 to 2.64 Å, where O had 2 Te at 1.99 to 2.08 Å and 2 Na at 2.57 Å (of which 2 Te are now 2.57 to 3.09 Å away), and lies 0.8 Å off the site, and one O atom has moved 1.1 Å towards the defect's site.", "At a charge of +1 it or the atoms near it can rearrange, but the best such structure that was found didn't come out stable: it has 1 O at 1.56 Å, 2 Te at 2.14 to 2.17 Å and 1 Na at 2.47 Å, where O had 2 Te at 1.99 to 2.08 Å and 2 Na at 2.57 Å (of which 1 Na is now 2.84 Å away), and lies 0.4 Å off the site, and one O atom has moved 1.0 Å towards the defect's site.", "At a charge of 0 the defect can capture an electron from the conduction-band bottom, which frees 3.14 eV. The atoms then move, by 3.3 amu^½ Å in mass-weighted distance, and give 1.08 eV to phonons, so the emission peaks at 2.06 eV. Of that relaxation, 0.38 eV is the correction for the cell's size, mostly for the ions' polarisation beyond it. The motion and its forces are only those within the cell. By the forces that set off that motion, the phonons' mean energy is 48 meV. That makes the band 0.53 eV wide at half its height in the cold, and 0.63 eV at 300 K. The classical barrier to capture and the Huang–Rhys factor are too sensitive to the small forces that were left on the initial structure to be given. Any error in HSE06's gap passes into these energies. This capture is at the level (0/−1), 0.95 eV above the valence-band top and 3.14 eV below the conduction-band bottom. That isn't among the levels above, since the state at a charge of 0 didn't come out stable. In that state, with one unpaired electron and 65% of the atoms' spin on one N, it has 2 Te at 2.06 Å and 1 Na at 2.53 Å, where O had 2 Te at 1.99 to 2.08 Å and 2 Na at 2.57 Å (of which 1 Na is now 2.83 Å away). Stiff modes rule the phonons' mean energy, so a Huang–Rhys factor made from it would be a lower bound. The electron is taken from its band's edge, though by this method it first traps itself in this crystal, by 0.99 eV, which would lower the zero-phonon line by as much. In our tests in GaN, this method's emission peaks were 0.15 to 0.9 eV too low.", "With two or more holes, this defect may have a lower structure than the search found, since the atoms around it can then bond or move in more ways than were tried. So the values that this is likeliest to change aren't given, and the others are for the structures that were found."]}, "run_times": {"this_property": ["Our DFT code, r²SCAN single point (36 atoms, 25 k-points): 34 s on 4 vCPUs (Intel Xeon Platinum 8259CL).", "Our DFT code, HSE06 single point with band energies (36 atoms, 10 k-points, bands at 4 k-points): 4.7 min on 16 vCPUs (Intel Xeon).", "Our DFT code, r²SCAN single point with band energies (36 atoms, 36 k-points, bands at 4 k-points): 36 s on 4 vCPUs (Intel Xeon 6975P-C).", "Our DFT code, r²SCAN DFPT Γ-point phonons, permittivity and Born charges with their ground state (36 atoms, 25 k-points, further k-points of its own for the field's response): 8 s on one H100 GPU.", "pydefect, finite-size charge corrections, 22 runs: 2 to 4 s each on 4 vCPUs, summing to 57 s.", "Our DFT code, r²SCAN single point, 6 runs (72 atoms, 1 k-point): from 23 s (charged cell) to 99 s (spin-polarised) on 4 vCPUs (Intel Xeon), summing to 5.4 min.", "Its runs, timed or not, include those on the perfect crystal, and any on an element, but not those behind its hull of competing phases."]}}